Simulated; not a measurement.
{"step": "a step that breaks C144–H266 and forms O230–H266, which the search gave in place of H in a bond of the channel → H on the interface's O, in a cell of charge +1", "site": "one of the stack's own O atoms", "place": "2.0 Å into the amorphous SiO₂ from interface 1, 4H-SiC(1-100) under SiO₂", "stack": "SiO₂ on 4H-SiC(1-100)", "model": "The clean cell has 265 atoms and is 12.3 × 10.1 Å in the plane. It repeats 13 Å of 4H-SiC and 12 Å of amorphous SiO₂, with no vacuum. In the plane the 4H-SiC has r²SCAN's lattice constant (a = 3.078 Å). The film is one small, fully bonded network of about 2.2 g/cm³, which stands in for the glass. Interface 1 has seven Si–O, four C–Si and three C–O bonds to the film. Interface 2 has seven Si–O, five C–Si and two C–O bonds to the film. The cell is one of 48 networks that were annealed by switching bonds under a model of springs, with four H atoms on chosen sorts of site. The learned potential PET-MAD relaxed the lowest, and r²SCAN chose among eight for a low energy, a clean gap, a small field in the channel and a usual density. The cell was aged until 47 anneals and pushes with PET-MAD proposed nothing that r²SCAN put 0.01 eV lower. r²SCAN then relaxed its atoms and its period. A real interface has many local structures, and this is only one.", "method": "Plane-wave PAW DFT in our DFT code, with waves that fade out about a cutoff of 510 eV and end at 561, the one k-point (¼, ¼, ¼) and 0.01 eV of Gaussian smearing. A model of springs sketched routes for this step, with its possible partners and the sides from which they meet. PET-MAD and another learned potential followed those, and proposed 2 routes. The meta-GGA r²SCAN took a single point at each one's top, and relaxed the ends of each, with all atoms free in a fixed lattice. It ran a climbing-image nudged elastic band of five inner images on 1 of them. The screened hybrid HSE06 then relaxed that route's ends and band again. The values in the double range-separated hybrid HISS are single points on HSE06's structures. A charge's periodic images are removed by this study's own solution of Komsa and Pasquarello's model for layered dielectrics. A band edge is the bulk's in the same functional, lined up by the potential in its layer. Every functional's start, top and end were solved with a search for lower electronic states. This is one step at one site of one model, and another mechanism can be lower. The energies have no vibrations, tunnelling or temperature.", "known_errors": "Against 10 measured activation energies of H₂'s reaction with dangling bonds and of the H's loss, with zero-point terms, HSE06 was 0.35 eV off on average (16% of their size). That missed our marks, but beat predicting no change between like cases. The others' mean misses were: HISS 0.36 eV (17%), r²SCAN 0.39 eV (18%). At the Si and Ge of a channel, its barriers counted from H₂ in the gas were on average 0.33 eV too low (21%), and its energies to free an H atom 0.48 eV too high (18%). Some of the measured barriers count from H₂ dissolved in the oxide, which could move that first error by 0.1 eV (6%) either way. Those are all in Si, SiGe, SiC or SiO₂, and no other material's, passivant's or step's energy was checked. In 162 cases drawn at random, a wider search from another seed found a top over 0.1 eV lower in r²SCAN for 11, by up to 1.05 eV (65% of its barrier). In 124 cases, VASP's r²SCAN barrier on the same structures differed by 0.01 eV on average (0.9%).", "notes": ["The path was begun for the named step, so a more direct one between these ends can be much lower.", "In HSE06 and r²SCAN the step between the relaxed ends differs from its name, as O261–H266 is parted at both ends.", "In HSE06 and r²SCAN H266 starts on C144 alone, and not midway in a bond.", "In r²SCAN another route's end, with the products placed otherwise, lies 0.24 eV under this one's, so the barrier from there is that much higher."], "conventions": "The reaction energy is the end's less the start's. Each is this route's own local minimum, with the reactants or the products side by side, and their lowest form can lie well under it. Atoms keep their numbers in the clean stack, but for added ones and the site's own H, which follow those, and z runs across the layers. Each near atom is given in one periodic image, so a bond may cross the cell's edge. An IAO charge is an atom's charge in our DFT code's intrinsic atomic orbitals. This thin cell's gap is wider than the bulk's, so it can hold a carrier on atoms that it would leave in a thick layer.", "bonds_in_HSE06": {"broken": ["C144–H266"], "formed": ["O230–H266"]}, "barrier_eV": {"HSE06": 1.69, "HISS": 1.84, "r²SCAN": 1.71}, "reverse_barrier_eV": {"HSE06": 1.49, "HISS": 1.61, "r²SCAN": 1.42}, "reaction_energy_eV": {"HSE06": 0.2, "HISS": 0.23, "r²SCAN": 0.29}, "agreement_of_the_functionals": {"spread_of_the_barrier": "0.15 eV, or 9% of HSE06's barrier", "all_give_the_reaction_energy_one_sign": true}, "paths": {"HSE06": {"distance_along_it_angstrom": [0.0, 0.64, 1.34, 1.83, 2.35, 2.88, 3.32], "uncorrected_energy_eV": [0.0, 0.17, 1.67, 0.9, 0.45, 0.26, 0.17], "lengths_angstrom": {"Si131–C144": [2.08, 2.05, 1.99, 1.96, 1.93, 1.92, 1.91], "Si131–H266": [2.15, 2.26, 2.77, 3.1, 3.41, 3.53, 3.52], "C144–H266": [1.11, 1.12, 1.63, 2.19, 2.64, 2.77, 2.87], "O230–H266": [2.42, 2.4, 2.16, 1.98, 1.74, 1.36, 1.04], "O261–H266": [2.39, 2.05, 1.27, 1.0, 0.99, 1.07, 1.4]}}, "r²SCAN": {"distance_along_it_angstrom": [0.0, 0.57, 1.0, 1.55, 2.27, 2.86, 3.46], "uncorrected_energy_eV": [0.0, 0.06, 0.44, 1.69, 0.69, 0.41, 0.26], "lengths_angstrom": {"Si131–C144": [2.09, 2.07, 2.03, 1.99, 1.95, 1.93, 1.92], "Si131–H266": [2.16, 2.17, 2.38, 2.79, 3.28, 3.51, 3.53], "C144–H266": [1.11, 1.11, 1.16, 1.66, 2.46, 2.74, 2.88], "O230–H266": [2.41, 2.44, 2.34, 2.16, 1.89, 1.48, 1.05], "O261–H266": [2.44, 2.24, 1.86, 1.27, 0.99, 1.04, 1.4]}}}, "hydrogen's_vibrations_in_r²SCAN": {"moving_atoms_with_all_others_held": ["H266"], "harmonic_modes_per_cm": {"start": [769, 1013, 2815], "top": ["1572i", 856, 1720], "end": [1154, 1265, 2093]}, "zero_point_energy_to_add_eV": {"barrier": {"H": -0.125, "D": -0.089}, "reverse_barrier": {"H": -0.12, "D": -0.085}, "reaction_energy": {"H": -0.005, "D": -0.004}}}, "rates": {"about": "Estimates as (kT/h) exp(−barrier/kT), with any zero-point term above, and with no entropy or tunnelling. They are for atoms that already lie as at that end, so the supply of a reactant isn't in them. A barrier under 0.15 eV has none, nor has a path with no top between its ends, or an end that is held or that lies over a dip. The isotope ratio is from the harmonic partition functions of the modes above. An error of 0.1 eV is a factor of 18 at 125 °C, and of 6 at 400 °C.", "forward at 125 °C": {"log10_per_second": {"HSE06": -6.9, "HISS": -8.8, "r²SCAN": -7.1}, "spread_in_decades": 1.9, "rate_over_that_with_D_for_every_moving_H": 3.1}, "forward at 400 °C": {"log10_per_second": {"HSE06": 1.4, "HISS": 0.3, "r²SCAN": 1.3}, "spread_in_decades": 1.1, "rate_over_that_with_D_for_every_moving_H": 2.1}, "reverse at 125 °C": {"log10_per_second": {"HSE06": -4.4, "HISS": -5.9, "r²SCAN": -3.5}, "spread_in_decades": 2.4, "rate_over_that_with_D_for_every_moving_H": 2.8}, "reverse at 400 °C": {"log10_per_second": {"HSE06": 2.9, "HISS": 2.0, "r²SCAN": 3.4}, "spread_in_decades": 1.4, "rate_over_that_with_D_for_every_moving_H": 1.9}}, "electrons_in_HSE06": {"gap of 4H-SiC, eV": 3.13, "start": {"iao_charges": {"H266": 0.24, "Si131": 1.1, "C144": -1.02, "O261": -0.89}}, "top": {"iao_charges": {"H266": 0.36, "Si131": 1.06, "C144": -1.1, "O261": -0.8}}, "end": {"iao_charges": {"H266": 0.39, "Si131": 1.05, "C144": -1.12, "O261": -0.86}}}, "ends_in_HSE06": {"start": [{"atom": "H266", "bonds_angstrom": {"C144": 1.109}}, {"atom": "Si131", "bonds_angstrom": {"C108": 1.853, "C143": 1.869, "C133": 1.875, "C144": 2.082}, "bond_angles_degrees": [105.1, 107.6, 109.0, 110.7, 111.8, 112.5]}, {"atom": "C144", "bonds_angstrom": {"H266": 1.109, "Si142": 1.934, "Si132": 1.94, "Si192": 2.075, "Si131": 2.082}}, {"atom": "O261", "bonds_angstrom": {"Si192": 1.569, "Si177": 1.638}, "bond_angles_degrees": [154.2]}], "end": [{"atom": "H266", "bonds_angstrom": {"O230": 1.043}}, {"atom": "Si131", "bonds_angstrom": {"C133": 1.891, "C108": 1.9, "C143": 1.905, "C144": 1.914}, "bond_angles_degrees": [104.7, 108.5, 109.6, 110.6, 110.7, 112.5]}, {"atom": "C144", "bonds_angstrom": {"Si142": 1.886, "Si192": 1.892, "Si132": 1.9, "Si131": 1.914}, "bond_angles_degrees": [92.1, 95.7, 104.1, 105.3, 111.6, 146.1]}, {"atom": "O261", "bonds_angstrom": {"Si192": 1.641, "Si177": 1.666}, "bond_angles_degrees": [148.8]}]}, "near_atoms_in_HSE06_angstrom": {"start": {"H266": [-0.14, 0.02, -0.78], "O261": [0.87, -0.08, 1.39], "C144": [0.41, -0.57, -1.54], "Si192": [1.55, -0.8, 0.17], "O230": [-1.8, -0.73, 0.8], "O254": [0.57, 2.35, -0.03], "Si131": [-1.25, 0.09, -2.62], "Si177": [0.31, 0.01, 2.92], "Si169": [-2.84, 0.2, -0.05], "O225": [1.6, -2.4, 0.44], "Si142": [0.23, -2.49, -1.72], "O210": [2.99, -0.24, -0.31], "Si146": [0.36, 2.68, -1.66], "Si132": [1.86, 0.14, -2.61], "Si180": [-2.08, -2.36, 0.65], "O236": [-0.72, 1.26, 2.93], "C143": [-2.78, -0.56, -1.76], "C133": [-1.14, 1.96, -2.57], "C159": [1.81, -3.04, -0.86], "O219": [-0.32, -1.36, 3.48], "O216": [1.63, 0.13, 3.78], "C150": [3.32, -0.59, -1.71], "O211": [-1.62, -3.04, 2.01], "Si145": [-2.71, 2.56, -1.72], "C108": [-1.21, -0.55, -4.35]}, "top, those over 0.1 Å from the start": {"H266": [0.0, 0.0, 0.0], "O261": [0.61, -0.05, 1.11], "Si192": [1.57, -0.84, 0.04], "Si131": [-1.19, 0.09, -2.5], "Si177": [0.28, 0.01, 2.79], "O216": [1.78, 0.05, 3.32]}, "end, those over 0.1 Å from the start": {"H266": [-0.85, -0.38, 0.95], "O261": [0.49, -0.15, 1.29], "C144": [0.38, -0.6, -1.64], "Si192": [1.33, -0.72, 0.0], "Si131": [-1.17, 0.08, -2.53], "Si169": [-2.91, 0.24, -0.12], "O225": [1.5, -2.32, 0.39], "O210": [2.85, -0.18, -0.31], "O236": [-0.66, 1.26, 3.05], "O219": [-0.25, -1.33, 3.61], "O216": [1.85, 0.06, 3.42], "O211": [-1.49, -2.96, 2.02]}}, "run_times": ["r²SCAN relaxation in our DFT code (265 atoms): 40 s on 16 vCPUs (AMD EPYC).", "r²SCAN single point with a search for lower states in our DFT code (265 atoms): 95 s on 16 vCPUs (AMD EPYC).", "sketches of the reaction's routes from a model of springs: 3 s on 2 vCPUs (Intel Xeon).", "searches for saddles and their ends with a learned potential, and not DFT (266 atoms): 24 s on one shared H100.", "r²SCAN single point in our DFT code, 2 runs (266 atoms): 29 to 74 s each on 16 vCPUs (AMD EPYC, Intel Xeon).", "r²SCAN relaxation of a reaction's end in our DFT code, 2 runs (266 atoms): 49 to 111 s each on 16 vCPUs (AMD EPYC, Intel Xeon).", "search of the reaction's routes with the learned potential PET-MAD (266 atoms): 1,278 s on 16 vCPUs (AMD EPYC).", "r²SCAN relaxation of a reaction's end in our DFT code, 2 runs (266 atoms): 10 to 12 s each on one H100.", "r²SCAN elastic band in our DFT code (266 atoms): 29 s on one H100.", "r²SCAN single point with a search for lower states in our DFT code, 3 runs (266 atoms): 10 to 13 s each on one H100.", "HSE06 relaxation in our DFT code (265 atoms): 244 s on 16 vCPUs (AMD EPYC).", "HSE06 single point with a search for lower states in our DFT code (265 atoms): 29 s on one H200.", "HSE06 relaxation of a reaction's end in our DFT code, 2 runs (266 atoms): 13 s each on one H100.", "HSE06 elastic band in our DFT code (266 atoms): 69 s on one H100.", "HSE06 single point with a search for lower states in our DFT code, 3 runs (266 atoms): 29 s each on one H100.", "HISS single point with a search for lower states in our DFT code, 4 runs (265 to 266 atoms): 43 to 60 s each on one H100.", "r²SCAN displacements of hydrogen in our DFT code, 3 runs (266 atoms): 183 to 421 s each on 16 vCPUs (AMD EPYC 9755, Intel Xeon Platinum 8175M)."]}